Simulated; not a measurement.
{"material": "amorphous Zn₁₉Te₈₁ oxide", "nominal_atomic_percent": {"O": 64.41, "Te": 28.83, "Zn": 6.76}, "how_its_cells_were_made": "The learned potential PET-MAD-S 1.6 cooled 6 melts of about 101 atoms (starting temperature 2500 to 3000 K) at 55 to 67 K/ps, with its pressure corrected to DFT's, to 45% of their starting temperature, and then to 300 K in a few ps. VASP, in r²SCAN+rVV10 without spin, then relaxed each glass's atoms and volume at 0 K. Springs kept the hot anions from pairing. So fast a quench leaves more disorder than a real glass has, and the composition may really crystallise or unmix.", "cell": "Number 3 of 6. One cell's values scatter about the glass's.", "atoms_in_the_cell": {"O": 65, "Te": 29, "Zn": 7}, "structure": {"method": "A learned potential's quench, last relaxed in r²SCAN+rVV10 by our DFT code.", "cubic_cell_side_angstrom": 11.59, "positions_angstrom": {"O": [[5.61, 6.52, 0.84], [7.04, 0.96, 3.32], [5.75, 3.3, 3.92], [1.05, 1.31, 10.75], [11.39, 3.31, 1.37], [3.12, 3.43, 9.94], [8.72, 5.81, 9.07], [8.34, 2.55, 5.02], [2.13, 3.62, 7.34], [9.47, 0.41, 1.53], [1.78, 5.07, 0.85], [9.87, 8.95, 4.66], [5.34, 10.06, 4.11], [2.96, 7.49, 1.32], [7.16, 8.27, 0.07], [1.28, 8.71, 7.66], [6.0, 1.33, 8.5], [8.7, 10.58, 10.99], [7.06, 7.81, 5.38], [4.16, 1.3, 11.2], [3.45, 5.16, 5.56], [2.29, 2.48, 1.07], [5.75, 10.98, 1.17], [10.6, 5.6, 2.32], [1.59, 7.94, 10.35], [2.89, 8.73, 4.51], [0.63, 8.82, 2.67], [0.71, 10.25, 5.15], [5.47, 5.94, 3.99], [8.67, 9.17, 7.28], [0.49, 0.2, 2.48], [7.11, 4.47, 1.97], [0.96, 5.88, 8.54], [3.92, 6.26, 8.16], [9.93, 1.91, 10.9], [8.14, 3.26, 8.61], [4.7, 3.87, 0.59], [11.05, 11.56, 8.74], [1.95, 3.06, 4.67], [3.61, 5.97, 10.8], [10.85, 5.62, 10.98], [10.25, 0.14, 4.37], [10.89, 6.98, 6.98], [7.69, 6.78, 2.78], [6.74, 9.56, 9.32], [8.02, 10.88, 5.19], [7.33, 1.62, 0.38], [4.25, 1.09, 3.76], [11.02, 2.55, 3.8], [8.41, 0.91, 7.1], [7.51, 9.65, 2.53], [6.12, 4.93, 6.42], [10.77, 4.87, 4.77], [8.52, 4.05, 11.27], [3.43, 10.35, 2.35], [10.65, 4.14, 7.24], [11.47, 10.41, 0.26], [6.5, 7.24, 7.87], [4.23, 9.0, 11.1], [9.61, 7.72, 0.82], [1.96, 0.44, 7.48], [5.9, 5.09, 9.62], [11.28, 1.51, 6.34], [4.18, 9.77, 8.31], [2.77, 10.92, 10.17]], "Te": [[3.79, 5.66, 1.12], [4.99, 6.32, 5.87], [0.19, 7.65, 8.71], [4.73, 10.51, 9.91], [10.69, 10.55, 1.97], [3.28, 3.26, 5.91], [2.43, 0.66, 0.26], [8.96, 2.43, 0.85], [4.86, 3.02, 10.52], [0.23, 4.25, 3.17], [1.1, 3.5, 11.55], [5.66, 9.42, 2.2], [7.79, 1.35, 8.85], [2.37, 8.89, 0.19], [0.24, 5.37, 6.49], [6.83, 8.88, 6.94], [9.62, 4.33, 9.73], [5.53, 1.86, 2.61], [3.53, 10.66, 4.17], [0.97, 8.52, 4.48], [0.41, 0.88, 4.38], [0.5, 1.41, 8.11], [7.05, 4.85, 3.81], [5.02, 6.76, 9.62], [9.8, 10.37, 5.89], [7.24, 1.08, 5.39], [7.51, 6.32, 0.93], [8.27, 8.92, 10.27], [11.19, 6.76, 0.87]], "Zn": [[7.18, 5.17, 8.05], [2.66, 4.92, 8.78], [2.25, 10.27, 8.18], [7.68, 11.28, 1.05], [10.63, 0.1, 10.65], [8.19, 8.39, 3.86], [10.02, 3.0, 5.75]]}}, "density": {"method": "The volume that VASP's r²SCAN+rVV10 gave after the learned potential's quench.", "known_error": "It was 4% from the measured density (root mean square) in 45 oxide glasses and dense films.", "g_per_cm3": 5.54}, "thermal_conductivity": {"method": "Calculated by the harmonic theory of Allen and Feldman, in r²SCAN+rVV10 without spin, by our plane-wave PAW DFT code. That relaxed the cell's atoms again at its volume, to 0.003 eV/Å, and found its force constants by perturbation theory, at 500 eV and Γ. They were interpolated to 4×4×4 wavevectors, with the long-ranged forces of the Born charges. A mode's diffusivity sums its couplings to the others by the heat flux, and we gave that sum's delta function a Gaussian's standard deviation of 0.86 meV, which is four spacings of the lower half of the modes. The modes have Bose–Einstein statistics, and the structure is frozen at every temperature. Anharmonicity, the long free paths of sound waves, any electrons' heat and a film's interfaces are left out.", "known_error": "It usually reads low, and it failed its check on films. For about 55 bulk oxide glasses at room temperature, it gave a median 0.8 of the measured value, and 0.65 to 1.1 for eight in ten. About a quarter of those were measured as diffusivities, which we multiplied by our own heat capacities. For 19 oxide and nitride films the median was 0.8 too, but that range was 0.5 to 1.6, and it predicted the changes between one laboratory's films no better than assuming none. In–Zn and In–Ga–Zn oxides read 0.45 to 0.75, and no oxide of Hf or Zr could be checked. Other temperatures are nearly unchecked, and the cold values can be much lower still, as Si₃N₄'s was at 100 K.", "at_300_k_w_per_m_k": 0.492, "along_x_y_and_z_at_300_k_w_per_m_k": [0.469, 0.521, 0.485], "by_temperature_w_per_m_k": {"100 K": 0.291, "150 K": 0.369, "200 K": 0.424, "250 K": 0.463, "300 K": 0.492, "400 K": 0.528, "500 K": 0.549, "600 K": 0.561}}, "dielectric_response": {"method": "Perturbation theory in r²SCAN+rVV10 by our DFT code, on a shifted 2×2×2 mesh, with the ions' part from the harmonic modes at Γ. One soft mode can dominate that part in a cell.", "known_error": "These weren't themselves checked against measurements. In 356 oxide cells both constants were a median 2% above those of a method in VASP, whose static constant erred by about 25% against measured oxides. That one was 1.6 to 1.8 times too high for five of nine films with much La or Zr, and only 0.4 to 0.6 of the four highest measured constants, those of Nb₂O₅, SrTa₂O₆, LaLuO₃ and a bismuth borate.", "electronic_dielectric_constant": 4.4, "static_dielectric_constant": 20.3, "mean_born_charges_e": {"O": -2.09, "Te": 4.13, "Zn": 2.32}}, "run_times": ["r²SCAN+rVV10 relaxation, perturbation theory with a field and Allen–Feldman sums in our DFT code (101 atoms): 814 s on 16 vCPUs (AMD EPYC)."]}